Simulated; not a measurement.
{"formula": "LaGa3Ge", "space_group": "Cmcm", "property": "electric field gradients and quadrupole couplings", "method": {"name": "r²SCAN", "program": "dft", "known_error": "In our tests on 74 crystals, 83 quadrupole couplings of various elements lay typically 10% from the measured ones, and within 25% four times in five, though small ones can be far off."}, "notes": ["The gradients are for atoms at rest. Vzz is the tensor's principal value of largest size. A coupling is the size of eQVzz/h, for the isotope's tabulated quadrupole moment Q (Stone, IAEA, INDC(NDS)-0833, 2021). A site's number counts its element's sites in the structure's order."], "caution": "Some of these results are doubtful; see the notes after them.", "values": {"sites": {"La": {"Vzz_1e21_V_per_m2": 5.42, "asymmetry": 0.77, "isotope": "139La", "quadrupole_coupling_size_MHz": 27.0, "highest_NQR_line_MHz": 5.42}, "Ga1": {"Vzz_1e21_V_per_m2": 1.86, "asymmetry": 0.12, "Vzz_axis": "along b (towards a neighbouring Ge)", "isotope": "69Ga", "quadrupole_coupling_size_MHz": 7.7, "highest_NQR_line_MHz": 3.86}, "Ga2": {"Vzz_1e21_V_per_m2": 4.38, "asymmetry": 0.54, "Vzz_axis": "at 73° to its shortest bond (to Ga)", "isotope": "69Ga", "quadrupole_coupling_size_MHz": 18.1, "highest_NQR_line_MHz": 9.49}, "Ge": {"Vzz_1e21_V_per_m2": -8.16, "asymmetry": 0.96, "isotope": "73Ge", "quadrupole_coupling_size_MHz": 38.7, "highest_NQR_line_MHz": 5.94}}}, "structure": {"cell": {"a": 6.023, "b": 11.247, "c": 6.2}, "sites": [["La", "4c", 0, 0.2449, 0.25], ["Ga", "4c", 0, 0.6096, 0.25], ["Ga", "8e", 0.2236, 0, 0], ["Ge", "4c", 0, 0.8341, 0.25]], "relaxed_in": "r²SCAN", "starting_structure": "a calculated one from the Alexandria database"}, "ground_state": {"method": "r²SCAN", "program": "dft", "energy_above_hull_meV_per_atom": 97, "magnetic_order": "none"}, "notes_on_the_results": {"notes": ["By Löwdin's projections, Ga1's p orbital along the axis of Vzz holds 0.70 electrons, and the two across it 0.77 each on average; Ga2's p orbital along the axis of Vzz holds 0.59 electrons, and the two across it 0.68 each on average. These counts move charge from anions to cations, so they compare only between sites with like neighbours, and to about 0.03 electron. In our tests an imbalance of under 0.2 electron followed the gradient poorly.", "At La and Ge, a coarser mesh of k-points may change the gradient by up to a quarter, or by 0.04 × 10²¹ V/m² where it is small.", "Where the asymmetry is near 1, Vzz's sign and axis say little."]}, "run_times": {"this_property": ["r²SCAN single point with electric field gradients, 2 runs (10 atoms): 19 s (972 k-points) and 32 s (1,890 k-points) on 16 vCPUs (AMD EPYC).", "r²SCAN single point (10 atoms, 448 k-points): 52 s on 4 vCPUs (AMD EPYC).", "Together these used 17 vCPU-minutes."]}}